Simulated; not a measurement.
{"formula": "Ge(SO4)2", "space_group": "C2/c", "property": "Seebeck coefficient against doping and temperature", "of": {"carriers": "holes"}, "method": {"name": "Boltzmann equation at a constant relaxation time, on HSE06's bands with spin–orbit coupling, as our own script fitted them to its levels and r²SCAN's", "program": "The DFT code and BoltzTraP2 26.3.1", "known_error": "In our only tests with gaps over 1 eV in r²SCAN, on three oxides and TiCoSb, whose gaps reach 2.2 eV, it fell short of all 14 measured coefficients, typically by a third."}, "notes": ["BoltzTraP2 interpolated the bands from 195 k-points that symmetry leaves distinct, and misses further points near the edges by about 2 meV.", "Each mass is that of one parabolic band with as many holes and the same conductivity or Seebeck coefficient.", "The values without an axis are for grains of all orientations side by side. In so low a symmetry the axes are the conductivity's principal ones, which are found anew at each doping and temperature.", "While one sign of carrier conducts, the coefficient depends on how the relaxation time changes with energy, and not on its length. The second set of values has scattering in proportion to the density of states, which in doped crystals missed measurements by more, nearly always falling short, and sometimes had the wrong sign.", "Doping only moves the Fermi level in the static crystal's bands, which is crude at 10²¹ per cm³. Phonon drag and polarons are left out, and whether the crystal can be so doped or so heated isn't calculated.", "The remaining notes are on the crystal's structure and ground state.", "The gap in r²SCAN+rVV10 is typically 20 to 30% too narrow, by our tests."], "caution": "Some of these results are doubtful; see the notes after them.", "values": {"net_doping_per_cm3": [1e+18, 1e+19, 1e+20, 1e+21], "seebeck_coefficient_microvolt_per_K": {"300 K": [799, 600, 402, 204], "600 K": [868, 670, 472, 274], "900 K": [906, 707, 509, 311]}, "seebeck_coefficient_with_scattering_by_density_of_states_microvolt_per_K": {"300 K": [777, 579, 381, 185], "600 K": [859, 661, 463, 267], "900 K": [906, 708, 509, 312]}, "seebeck_coefficient_by_axis_microvolt_per_K": {"best conducting": {"300 K": [794, 596, 398, 200], "600 K": [863, 664, 466, 269], "900 K": [897, 698, 500, 302]}, "second": {"300 K": [807, 609, 410, 210], "600 K": [874, 676, 477, 280], "900 K": [911, 713, 515, 317]}, "third": {"300 K": [800, 601, 403, 204], "600 K": [875, 676, 478, 282], "900 K": [920, 722, 523, 326]}}, "conductivity_over_relaxation_time_1e18_per_ohm_m_s": {"300 K": [0.0021, 0.021, 0.21, 1.9], "600 K": [0.0013, 0.013, 0.13, 1.2], "900 K": [0.001, 0.01, 0.1, 0.99]}, "conductivity_over_relaxation_time_by_axis_1e18_per_ohm_m_s": {"best conducting": {"300 K": [0.0034, 0.034, 0.34, 3.1], "600 K": [0.0021, 0.021, 0.21, 2.0], "900 K": [0.0016, 0.016, 0.16, 1.5]}, "second": {"300 K": [0.0016, 0.016, 0.16, 1.5], "600 K": [0.001, 0.01, 0.1, 0.99], "900 K": [0.00084, 0.0084, 0.084, 0.82]}, "third": {"300 K": [0.0012, 0.012, 0.12, 1.1], "600 K": [0.00079, 0.0079, 0.078, 0.75], "900 K": [0.00065, 0.0065, 0.065, 0.63]}}, "fermi_level_below_the_valence_band_top_eV": {"300 K": [-0.19, -0.14, -0.08, -0.01], "600 K": [-0.44, -0.32, -0.2, -0.08], "900 K": [-0.69, -0.52, -0.34, -0.15]}, "conductivity_mass_in_electron_masses": {"300 K": [14, 14, 14, 15], "600 K": [22, 22, 22, 23], "900 K": [28, 28, 28, 28]}, "seebeck_mass_in_electron_masses": {"300 K": [11, 11, 11, 9.9], "600 K": [9.1, 9.1, 9.1, 8.9], "900 K": [8.1, 8.1, 8.1, 8.0]}, "highest_power_factor_over_relaxation_time_1e10_W_per_m_K2_s": {"300 K": 7.8, "600 K": 9.3, "900 K": 9.6}, "doping_at_that_power_factor_per_cm3": {"300 K": 1e+21, "600 K": 1e+21, "900 K": 1e+21}, "seebeck_coefficient_at_that_power_factor_microvolt_per_K": {"300 K": 204, "600 K": 274, "900 K": 311}, "gap_of_these_bands_eV": 6.07}, "structure": {"cell": {"a": 12.419, "b": 6.694, "c": 8.568, "beta": 127.56}, "sites": [["Ge", "4e", 0, 0.0124, 0.25], ["S", "8f", 0.0892, 0.2385, 0.5446], ["O", "8f", 0.0532, 0.2194, 0.1474], ["O", "8f", 0.0869, 0.1871, 0.7147], ["O", "8f", 0.1536, 0.0632, 0.511], ["O", "8f", 0.1535, 0.4249, 0.5804]], "relaxed_in": "r²SCAN+rVV10", "starting_structure": "a calculated one from the Alexandria database"}, "ground_state": {"method": "r²SCAN+rVV10", "program": "dft", "energy_above_hull_meV_per_atom": 67, "magnetic_order": "none"}, "notes_on_the_results": {"notes": ["The holes are so heavy that they may hop rather than move in bands, which the calculation assumes.", "The bands are r²SCAN's, corrected by a fit to HSE06's own levels at 37 k-points. Near the edges the fit misses a point that is left out of it by about 5 meV, on average.", "The bands have a gap of 6.07 eV, against a gap of 4.82 eV in r²SCAN with spin–orbit coupling.", "Within 0.3 eV of their top, the valence bands have maxima at the zone-boundary point k = (1, 0, 0) (one valley), at a point near k = (0, 0.19, 0) (2 valleys, 0.07 eV lower), at the zone-boundary point k = (0.5, 0.5, 0) (2 valleys, 0.07 eV lower), at a point near k = (0.56, 0.33, 0.04) (2 valleys, 0.10 eV lower) and further off at other points. Here k is in the reciprocal axes of the conventional cell. Valleys with a barrier of under 15 meV between them count as one.", "The highest power factor is sought among the dopings of 10¹⁷ to 10²¹ per cm³ that give the coefficient the carriers' own sign, and leave the Fermi level within 0.5 eV of the gap. At 300, 600 and 900 K it is still rising at one of those limits.", "The remaining notes are on the crystal's structure and ground state.", "The crystal lies 67 meV per atom above another structure of this formula, one from our own calculations in space group P-3, whose strongest bonds, judged by their lengths, form layers."]}, "run_times": {"this_property": ["r²SCAN single point (22 atoms, 36 k-points): 13 s on 4 vCPUs (AMD EPYC).", "r²SCAN single point (22 atoms, 144 k-points): 11 s on 16 vCPUs (AMD EPYC).", "r²SCAN single point with band energies, 2 runs (22 atoms, 36 k-points): 7 s (bands at 34 k-points) and 12 s (bands at 76 k-points) on 16 vCPUs (AMD EPYC).", "r²SCAN single point with band energies (22 atoms, 36 k-points, bands at 15 k-points): 13 s on 4 vCPUs (AMD EPYC).", "r²SCAN+SOC single point with band energies, 5 runs (22 atoms, 36 k-points): from 14 s (bands at 7 k-points) to 55 s (bands at 76 k-points) on 16 vCPUs (AMD EPYC), summing to 2.9 min.", "Gaussian-process model of a hybrid's correction to the bands, 3 runs: 2 to 3 s each on 4 vCPUs (AMD EPYC), summing to 7 s.", "HSE06+SOC single point with band energies, 2 runs (22 atoms, 16 k-points, light settings): 2.2 min (bands at 12 k-points) and 2.6 min (bands at 18 k-points) on 16 vCPUs (AMD EPYC).", "BoltzTraP2, band interpolation and Boltzmann transport (22 atoms, 14 bands, 195 irreducible k-points): 10 s on 4 vCPUs (AMD EPYC).", "BoltzTraP2, band interpolation and search for valleys (22 atoms, 14 bands, 195 irreducible k-points): 5 s on 4 vCPUs (AMD EPYC).", "Together these used 2.2 vCPU-hours."]}}